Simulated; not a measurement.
{"defect": "a vacancy of O", "passivant": "2 H", "place": "2.0 Å into the amorphous SiO₂ from interface 1, monoclinic HfO₂(001) under amorphous SiO₂", "stack": "monoclinic HfO₂(001) on amorphous SiO₂", "series": ["the passivants of one O vacancy (at O211, a vacancy of O) in a stack of monoclinic HfO₂(001) on amorphous SiO₂, by the passivant", "2 H at the O vacancy of amorphous SiO₂ in a stack of monoclinic HfO₂(001) on amorphous SiO₂, by its depth at interface 1, monoclinic HfO₂(001) under amorphous SiO₂"], "model": "The clean cell has 267 atoms and is 11.5 × 11.6 Å in the plane. It repeats 13 Å of monoclinic HfO₂ and 14 Å of amorphous SiO₂, with no vacuum. The periodic stack has 13 Å of monoclinic HfO₂(001), at its own lattice, and 14 Å of amorphous SiO₂, with two abrupt interfaces and no hydrogen. The glass was melted and quenched between the crystal's faces, with springs to keep the crystal whole, on the learned potential NEP89, and then annealed on the learned potential PET-MAD, while a restraint kept the layers from polarising along the normal. This one was chosen from 8 that r²SCAN relaxed, by their energies, gaps, built-in fields and odd coordinations. r²SCAN aged it by keeping whichever of 377 local disturbances lowered it, and relaxed its atoms and its period. It is one model of many possible local structures.", "method": "Plane-wave PAW DFT in our DFT code, with waves that fade out about a cutoff of 510 eV and end at 561, the one k-point (¼, ¼, ¼) and 0.01 eV of Gaussian smearing. The meta-GGA r²SCAN and the screened hybrid HSE06 each relaxed all the atoms, at a fixed lattice. The learned potential PET-MAD, which knows no charge, relaxed 44 starts of the bare defect and 114 with the passivant, and proposed their forms. Rough neutral single points, and then the relaxed states' orbitals, suggested which charges could be stable with the Fermi level between about -0.5 and 6.9 eV on HSE06's scale below. No charge past ±4 was tried, nor past ±2 in a cell that differs from the clean one only by an O atom or an added H. r²SCAN relaxed the likeliest forms, and any that were built by rule, with the charge +2, +1 or 0 when bare and +4, +3, +2 or 0 with the passivant. In each charge that the bare defect or the passivated one held, it also relaxed any new form among the lowest two that another learned potential found from those forms and 32 or more distortions. For the bare and the passivated defect that search had two rounds, whose starts and forms are counted together, repeats included. The second had more and other distortions, and handed up to twice as many forms to r²SCAN. At the last, the search also started from lower forms that another search, or a reaction's path, had reached with the same atoms. HSE06 relaxed the lowest of them, and further starts. Each charge's lowest state was then solved again with a free spin and a search for lower electronic states. A charge counts only if it stays at the defect, and its periodic images are removed by this study's own solution of Komsa and Pasquarello's model for layered dielectrics. The single points are only of the charges that HSE06 holds. So small a cell can't show a shallow level. A layer's band edges are calculated apart, in the same functional on a k-mesh, and lined up by the potential at its inner atoms. They are the bulk material's, and lack a thin layer's confinement, though a monolayer's are those of the lone sheet. A crystal's have r²SCAN's shift from spin–orbit coupling, which nothing else has, and a glass's lie in the tails of its bands. No energy has vibrations or temperature.", "known_errors": "Against 10 measured activation energies of H₂'s reaction with dangling bonds and of the H's loss, with zero-point terms, HSE06 was 0.35 eV off on average (16% of their size). That missed our marks, but beat predicting no change between like cases. The others' mean misses were: HISS 0.36 eV (17%), r²SCAN 0.39 eV (18%). At the Si and Ge of a channel, its barriers counted from H₂ in the gas were on average 0.33 eV too low (21%), and its energies to free an H atom 0.48 eV too high (18%). Some of the measured barriers count from H₂ dissolved in the oxide, which could move that first error by 0.1 eV (6%) either way. Those are all in Si, SiGe, SiC or SiO₂, and no other material's, passivant's or step's energy was checked. r²SCAN's anharmonic X–H stretches were on average 2.6% from 12 measured ones, some of them on free surfaces. That failed our check, as it did no better between like cases than predicting no change. Against 10 measured levels of dangling bonds at Si and SiC under SiO₂, HSE06 was 0.58 eV off on average (28% of the gap). That failed our check, as it did no better between like cases than predicting no change. On Si its +1/0 levels were on average 0.31 eV too low (28%), and its 0/−1 levels 0.13 eV too high (12%). On SiC those of a C adatom over a second-layer C, which may not be the measured centre, were 2.01 eV too high (62%). Against 46 measured levels of main-group defects in bulk crystals, placed in the middle of such stacks' channels, HSE06 gave a value for 43, and was 0.13 eV off on average (7% of the gap). That missed our marks, but beat predicting no change between like cases. Against 24 measured levels of transition metals placed likewise, HSE06 was 0.18 eV off on average (13% of the gap). That passed our check. Against 9 measured levels in insulators, which are less surely assigned, HSE06 gave a value for 7, and was 0.54 eV off on average (8% of the insulator's calculated gap), mostly too low. That missed our marks, but beat predicting no change between like cases. Against 36 measured valence offsets at insulators, HSE06 was 0.73 eV off on average (36% of their size), mostly too low. That missed our marks, but beat predicting no change between like cases. HSE06's isotropic hyperfine couplings were a median of 22% from 9 measured ones. That missed our marks, but beat predicting no change between like cases. This stack's HSE06 barrier for holes from monoclinic HfO₂ into amorphous SiO₂, as a mean over its interfaces, is 0.44 eV (43%) under the median of 2 laboratories' measurements. A 4×4 k-mesh moved r²SCAN's formation energies of seven defects by up to 0.03 eV (about 1%) in a stack on Si that is 12 Å wide, and a Si vacancy's by 0.18 eV (about 5%) in one of 11 Å. The search for forms had one round unless the method says two, and it can miss a lower one, above all in a glass. After one round, a harder search put some charge over 0.1 eV lower in r²SCAN in 18 of 70 random defects, by 0.55 eV on average (19% of those formation energies) and up to 1.3. After two, a third round did so in 8 of 50 others, by 0.47 eV on average (23% of those formation energies) and up to 1.0. A state with fewer than two unpaired electrons had our DFT code's light search for lower electronic states, and its standard one lowered none of 180 such states. In 139 defects, VASP's r²SCAN levels on the same structures differed by 0.02 eV on average (0.8% of the first layer's HSE06 gap). In 73 cases drawn at random, a wider search from another seed found a passivated form over 0.1 eV lower in r²SCAN for 21, by up to 3.44 eV (74% of its binding energy). In 69 cases, VASP's r²SCAN binding energy on the same structures differed by 0.03 eV on average (0.5%).", "notes": ["In HSE06's charge +4 the passivant has left the vacancy's neighbours, and bonds only to O149 and O227. That charge's energies and levels are those of the open vacancy with the passivant beside it.", "In HSE06's charge +3 the passivant has left the vacancy's neighbours, and bonds only to O149 and O227. That charge's energies and levels are those of the open vacancy with the passivant beside it.", "The lone interstitial: In HSE06's charge +1 it brings the new bond O207–H268. In HSE06's charge −1 it brings the new bond Si167–H268.", "Bare: In r²SCAN charge 0 lies 0.57 eV lower, by its relaxation alone, once the defect has moved to a site nearby, which isn't counted here.", "Bare: The defect may have further levels in its own layer's wider gap, since a charge whose orbital lies in the bands of monoclinic HfO₂ can't be kept on it here.", "With the passivant: The defect may have further levels in its own layer's wider gap, since a charge whose orbital lies in the bands of monoclinic HfO₂ can't be kept on it here.", "The interstitial H that some binding energies count from isn't at the named place in every charge. In HSE06 its charge +1 lies 1.3 Å into the amorphous SiO₂."], "conventions": "Edges, levels and orbitals count from each functional's own valence edge of monoclinic HfO₂, where that layer comes nearest to the bare defect, though a lone interstitial inside that layer counts from the edge at its own place. A built-in field makes that edge vary with depth, which moves any energy that changes the charge. A binding energy is what it takes to remove the passivant, and a reaction energy is negative where passivation gives energy off. An energy at an edge or at mid-gap has the Fermi level there in monoclinic HfO₂, and each defect in its lowest held charge. Atoms keep their numbers in the clean stack, added ones follow those, and z runs across the layers. Each near atom is at its periodic image nearest the defect, so a bond may cross the cell's edge. An IAO charge is an atom's charge in our DFT code's intrinsic atomic orbitals.", "band_edges_eV": {"HSE06": {"monoclinic HfO₂": {"valence": 0.0, "conduction": 5.68}, "amorphous SiO₂": {"valence": -0.55, "conduction": 6.93}}, "HISS": {"monoclinic HfO₂": {"valence": 0.0, "conduction": 6.51}, "amorphous SiO₂": {"valence": -0.62, "conduction": 7.92}}, "TASK": {"monoclinic HfO₂": {"valence": 0.0, "conduction": 5.51}, "amorphous SiO₂": {"valence": -0.48, "conduction": 8.02}}, "r²SCAN": {"monoclinic HfO₂": {"valence": 0.0, "conduction": 4.58}, "amorphous SiO₂": {"valence": -0.45, "conduction": 5.92}}, "G₀W₀ from HSE06, in the bulk crystal, on HSE06's scale, with no like correction to the defect's levels": {"known_error": "G₀W₀'s edges aren't shown to be better than the hybrids'. It has no vertex terms or vibrations, its gap of Si is 1.41 eV, or 26% over the 1.12 measured at room temperature, and a start from r²SCAN made seven crystals' gaps 6 to 15% narrower.", "monoclinic HfO₂": {"valence": -0.84, "conduction": 5.76}}}, "binding_energy_eV": {"against 2 free H atoms": {"with both in charge +2": {"HSE06": 4.77, "HISS": 4.79, "r²SCAN": 4.87}, "at the valence edge": {"HSE06": 9.65, "HISS": 10.8, "r²SCAN": 8.18}, "at mid-gap": {"HSE06": 4.77, "HISS": 4.79, "r²SCAN": 4.87}}, "against 2 separate atoms of interstitial H, as found at one place 3.2 Å into the amorphous SiO₂": {"at the valence edge, where HSE06 gives that the charge +1": {"HSE06": -2.34, "r²SCAN": -2.28}, "at mid-gap, where HSE06 gives that the charge +1": {"HSE06": -1.53, "r²SCAN": -1.0}}}, "reaction_energy_at_mid-gap_eV": {"exchanging atoms with H₂ molecules": {"HSE06": -0.24, "HISS": -0.26, "r²SCAN": -0.2}}, "effect on the gap of monoclinic HfO₂": {"bare, it has a deep level in the gap; with the passivant, it has a deep level in the gap, but in charge +4 the passivant has left the vacancy": ["HSE06", "HISS", "TASK", "r²SCAN"]}, "lowest_held_charges_as_the_Fermi_level_rises_through_that_gap": {"bare": {"HSE06": ["+2", "0"], "HISS": ["+2", "0"], "TASK": ["+2", "0"], "r²SCAN": ["+2", "0"]}, "passivated": {"HSE06": ["+4", "+2", "0"], "HISS": ["+4", "+2", "0"], "TASK": ["+4", "+2", "0"], "r²SCAN": ["+4", "+2", "0"]}}, "charge_transition_levels_eV": {"bare": {"+2/+1, which are never the lowest together in HSE06": {"HSE06": 4.26, "HISS": 4.94, "TASK": 3.45, "r²SCAN": 3.43}, "+2/0": {"HSE06": 4.15, "HISS": 4.91, "TASK": 3.32, "r²SCAN": 3.36}, "+1/0, which are never the lowest together in HSE06": {"HSE06": 4.03, "HISS": 4.87, "TASK": 3.19, "r²SCAN": 3.29}}, "passivated": {"+4/+3, which are never the lowest together in HSE06": {"HSE06": 3.92, "HISS": 4.52, "TASK": 3.6}, "+4/+2": {"HSE06": 2.44, "HISS": 3.01, "TASK": 1.77, "r²SCAN": 1.65}, "+3/+2, which are never the lowest together in HSE06": {"HSE06": 0.95, "HISS": 1.49, "TASK": -0.07, "r²SCAN": 0.16}}}, "agreement_of_the_functionals": {"spread_of_the_binding_energy_at_mid-gap": "0.10 eV, or 2% of HSE06's binding energy", "all_give_the_reaction_with_the_elements_one_sign": true}, "bare_at_mid-gap_in_HSE06": [{"charge": "+2", "net_spin_moment_mu_B": 0, "atoms": [{"atom": "Si163", "bonds_angstrom": {"O197": 1.584, "O202": 1.585, "O240": 1.586, "O196": 1.798}, "bond_angles_degrees": [100.0, 105.4, 110.6, 113.0, 113.4, 113.7], "iao_charge": 1.84, "iao_charge_in_the_clean_stack": 1.83}, {"atom": "Si161", "bonds_angstrom": {"O267": 1.66, "O249": 1.692, "O149": 1.709, "O191": 1.713, "O146": 1.803}, "iao_charge": 1.72, "iao_charge_in_the_clean_stack": 1.78}], "distances_across_the_defect_angstrom": {"Si163–Si161": 4.66}, "new_bonds_angstrom": {"Hf49–O146": 2.54, "O133–Si171": 1.98, "Si161–O191": 1.71, "Si161–O249": 1.69, "Si163–O196": 1.8}, "largest_move_of_a_host_atom_angstrom": {"within 5 Å": 1.62, "beyond": 1.01}, "included_correction_for_periodic_images_eV": 0.4}], "passivated_in_HSE06": [{"charge": "+4", "net_spin_moment_mu_B": 0, "atoms": [{"atom": "H268", "bonds_angstrom": {"O149": 0.962}, "iao_charge": 0.42}, {"atom": "H269", "bonds_angstrom": {"O227": 0.966}, "iao_charge": 0.44}, {"atom": "Si163", "bonds_angstrom": {"O240": 1.584, "O197": 1.588, "O202": 1.596, "O196": 1.782}, "bond_angles_degrees": [100.2, 105.8, 110.4, 111.5, 112.9, 115.5], "iao_charge": 1.84, "iao_charge_in_the_clean_stack": 1.83}, {"atom": "Si161", "bonds_angstrom": {"O249": 1.647, "O267": 1.656, "O191": 1.672, "O146": 1.729, "O149": 1.932}, "iao_charge": 1.71, "iao_charge_in_the_clean_stack": 1.78}, {"atom": "Hf41", "bonds_angstrom": {"O265": 2.014, "O105": 2.016, "O130": 2.04, "O145": 2.119, "O94": 2.132, "O116": 2.142}, "iao_charge": 1.56, "iao_charge_in_the_clean_stack": 1.59}, {"atom": "O227", "bonds_angstrom": {"H269": 0.966, "Si152": 1.656, "Hf46": 2.361}, "bond_angles_degrees": [115.6, 119.0, 124.3], "iao_charge": -0.8, "iao_charge_in_the_clean_stack": -0.88}], "distances_across_the_defect_angstrom": {"Si163–Si161": 4.69}, "new_bonds_angstrom": {"Hf46–O94": 2.43, "Hf49–O146": 2.6, "O133–Si171": 1.97, "O149–H268": 0.96, "Si161–O191": 1.67, "Si161–O249": 1.65, "Si163–O196": 1.78, "O227–H269": 0.97}, "broken_bonds_angstrom": {"Hf41–O227": 3.77}, "largest_move_of_a_host_atom_angstrom": {"within 5 Å": 1.62, "beyond": 1.03}, "included_correction_for_periodic_images_eV": 1.38}, {"charge": "+3", "net_spin_moment_mu_B": 1, "atoms": [{"atom": "H268", "bonds_angstrom": {"O149": 0.961}, "iao_charge": 0.43}, {"atom": "H269", "bonds_angstrom": {"O227": 0.965}, "iao_charge": 0.44}, {"atom": "Si163", "bonds_angstrom": {"O197": 1.587, "O240": 1.588, "O202": 1.593, "O196": 1.785}, "bond_angles_degrees": [100.0, 105.9, 110.0, 112.4, 113.3, 114.8], "iao_charge": 1.84, "iao_charge_in_the_clean_stack": 1.83}, {"atom": "Si161", "bonds_angstrom": {"O249": 1.656, "O267": 1.669, "O191": 1.681, "O146": 1.733, "O149": 1.874}, "iao_charge": 1.7, "iao_charge_in_the_clean_stack": 1.78}, {"atom": "Hf46", "bonds_angstrom": {"O122": 1.946, "O118": 2.06, "O249": 2.083, "O106": 2.176, "O149": 2.262, "O227": 2.33}, "iao_charge": 1.36, "iao_charge_in_the_clean_stack": 1.56}, {"atom": "Hf41", "bonds_angstrom": {"O265": 2.051, "O130": 2.061, "O94": 2.11, "O145": 2.136, "O105": 2.142, "O116": 2.156}, "iao_charge": 1.43, "iao_charge_in_the_clean_stack": 1.59}, {"atom": "O227", "bonds_angstrom": {"H269": 0.965, "Si152": 1.658, "Hf46": 2.33}, "bond_angles_degrees": [118.3, 120.0, 120.7], "iao_charge": -0.79, "iao_charge_in_the_clean_stack": -0.88}], "distances_across_the_defect_angstrom": {"Si163–Si161": 4.64}, "new_bonds_angstrom": {"Hf49–O146": 2.56, "O133–Si171": 1.97, "O149–H268": 0.96, "Si161–O191": 1.68, "Si161–O249": 1.66, "Si163–O196": 1.79, "O227–H269": 0.97}, "broken_bonds_angstrom": {"Hf41–O227": 3.81}, "largest_move_of_a_host_atom_angstrom": {"within 5 Å": 1.63, "beyond": 1.03}, "hirshfeld_spins": {"Hf46": 0.39, "Hf41": 0.28}, "hyperfine_couplings_MHz": [{"atom": "Hf46", "isotope": "Hf-177", "isotropic": 226.6, "principal_values": [205.3, 214.9, 259.4]}, {"atom": "Hf41", "isotope": "Hf-177", "isotropic": 163.1, "principal_values": [150.8, 154.9, 183.5]}, {"atom": "O94", "isotope": "O-17", "isotropic": -25.6, "principal_values": [-37.0, -20.1, -19.8]}, {"atom": "O227", "isotope": "O-17", "isotropic": -32.4, "principal_values": [-35.2, -31.0, -30.8]}], "localised_orbitals": [{"eV": 2.72, "spin": "up", "filling": 1.0, "share_on_the_near_atoms": 0.48, "largest_shares": {"Hf46": 0.32, "Hf41": 0.22, "O94": 0.08, "O145": 0.07}}], "included_correction_for_periodic_images_eV": 0.95}, {"charge": "+2", "net_spin_moment_mu_B": 0, "atoms": [{"atom": "H268", "bonds_angstrom": {"O256": 0.972}, "iao_charge": 0.45}, {"atom": "H269", "bonds_angstrom": {"Si163": 1.459}, "iao_charge": -0.19}, {"atom": "Si163", "bonds_angstrom": {"H269": 1.459, "O240": 1.604, "O197": 1.619, "O202": 1.63}, "bond_angles_degrees": [106.4, 106.9, 108.6, 109.9, 111.1, 113.6], "iao_charge": 1.59, "iao_charge_in_the_clean_stack": 1.83}, {"atom": "Si161", "bonds_angstrom": {"O267": 1.666, "O249": 1.702, "O149": 1.706, "O191": 1.707, "O146": 1.788}, "iao_charge": 1.71, "iao_charge_in_the_clean_stack": 1.78}], "distances_across_the_defect_angstrom": {"Si163–Si161": 3.75}, "new_bonds_angstrom": {"Hf49–O146": 2.49, "O133–Si171": 2.06, "Si161–O191": 1.71, "Si161–O249": 1.7, "Si163–H269": 1.46, "O256–H268": 0.97}, "largest_move_of_a_host_atom_angstrom": {"within 5 Å": 1.22, "beyond": 0.56}, "included_correction_for_periodic_images_eV": 0.36, "near_atoms_angstrom": {"H269": [-0.31, -0.34, 0.03], "Si163": [-0.05, -1.38, 1.02], "O267": [2.24, 0.32, 0.12], "O249": [1.04, -0.85, -2.16], "O240": [0.12, -0.72, 2.47], "O202": [1.22, -2.33, 0.65], "Si161": [2.4, -0.07, -1.49], "O197": [-1.36, -2.33, 1.03], "O149": [1.87, 1.43, -2.1], "O227": [-0.74, 2.24, -2.13], "O237": [-2.22, 2.28, 0.3], "Hf46": [0.26, 0.75, -3.22], "Si152": [-2.15, 2.31, -1.32], "Si184": [2.8, -2.33, 0.34], "Si178": [3.56, 0.14, 1.06], "O146": [3.13, -1.67, -1.13], "O215": [3.6, -1.45, 1.43], "O138": [0.01, -3.78, -1.77], "Si155": [-2.41, -3.51, 0.82], "O241": [-3.03, -2.2, -2.51], "O191": [3.73, 0.12, -2.54], "O256": [-1.82, -4.64, 2.11], "H268": [-2.34, -4.6, 2.93]}}, {"charge": "0", "net_spin_moment_mu_B": 0, "atoms": [{"atom": "H268", "bonds_angstrom": {"Si163": 1.455}, "iao_charge": -0.19}, {"atom": "H269", "bonds_angstrom": {"Si161": 1.458}, "iao_charge": -0.18}, {"atom": "Si163", "bonds_angstrom": {"H268": 1.455, "O197": 1.588, "O240": 1.615, "O202": 1.627}, "bond_angles_degrees": [106.4, 107.5, 109.2, 109.9, 110.6, 113.3], "iao_charge": 1.57, "iao_charge_in_the_clean_stack": 1.83}, {"atom": "Si161", "bonds_angstrom": {"H269": 1.458, "O149": 1.616, "O267": 1.635, "O146": 1.659}, "bond_angles_degrees": [102.9, 104.3, 106.2, 113.3, 113.5, 116.5], "iao_charge": 1.53, "iao_charge_in_the_clean_stack": 1.78}], "distances_across_the_defect_angstrom": {"Si163–Si161": 3.58}, "new_bonds_angstrom": {"Si161–H269": 1.46, "Si163–H268": 1.46}, "largest_move_of_a_host_atom_angstrom": {"within 5 Å": 1.11, "beyond": 0.44}, "included_correction_for_periodic_images_eV": 0.0}], "hydrogen's_vibrations_in_r²SCAN": {"charge": "+2", "stretches_with_only_that_bond's_atoms_moving_per_cm": [{"bond": "O256–H268", "length_angstrom": 0.975, "with_H": {"harmonic": 3597, "anharmonic_fundamental": 3401}, "with_D": {"harmonic": 2619, "anharmonic_fundamental": 2514}}, {"bond": "Si163–H269", "length_angstrom": 1.459, "with_H": {"harmonic": 2334, "anharmonic_fundamental": 2264}, "with_D": {"harmonic": 1679, "anharmonic_fundamental": 1643}}], "harmonic_modes_of_its_H_with_all_other_atoms_held_per_cm": [471, 832, 879, 1118, 2298, 3493], "their_zero_point_energy_eV": {"H": 0.564, "D": 0.399}}, "higher_forms_with_the_passivant": {"charge +4": {"r²SCAN": [{"eV_higher": 0.21, "net_spin_moment_mu_B": 0, "new_bonds_angstrom": {"Hf46–O94": 2.15, "Hf49–O146": 2.61, "O133–Si171": 1.95, "O149–H269": 0.97, "Si161–O191": 1.67, "Si161–O249": 1.77, "Si163–O196": 1.78, "O249–H268": 0.97}, "broken_bonds_angstrom": {"Hf41–O227": 3.11}}, {"eV_higher": 0.51, "net_spin_moment_mu_B": 0, "new_bonds_angstrom": {"Hf49–O146": 2.67, "O133–Si171": 1.9, "O149–H268": 0.97, "Si161–O191": 1.67, "Si161–O249": 1.67, "Si163–O196": 1.77, "O267–H269": 0.97}, "broken_bonds_angstrom": {"Hf41–O227": 3.33}}, {"eV_higher": 0.94, "net_spin_moment_mu_B": 0, "new_bonds_angstrom": {"Hf49–O146": 2.69, "O133–Si171": 1.92, "Si161–O191": 1.68, "Si161–O249": 1.68, "Si163–O196": 1.78, "O227–H268": 0.97, "O267–H269": 0.97}, "broken_bonds_angstrom": {"Hf41–O227": 3.54}}]}, "charge +2": {"r²SCAN": [{"eV_higher": 0.15, "net_spin_moment_mu_B": 0, "new_bonds_angstrom": {"Hf49–O146": 2.61, "O133–Si171": 2.02, "Si161–O191": 1.71, "Si161–O249": 1.7, "Si163–H269": 1.45, "O196–H268": 1.02}}, {"eV_higher": 0.34, "net_spin_moment_mu_B": 0, "new_bonds_angstrom": {"Hf49–O146": 2.5, "O133–Si171": 2.07, "Si161–O191": 1.71, "Si161–O249": 1.71, "Si163–H269": 1.46, "O201–H268": 1.0}}, {"eV_higher": 0.41, "net_spin_moment_mu_B": 0, "new_bonds_angstrom": {"Hf49–O146": 2.5, "O133–Si171": 2.04, "Si161–O191": 1.71, "Si161–O249": 1.71, "Si163–H269": 1.46, "O228–H268": 0.97}}, {"eV_higher": 0.7, "net_spin_moment_mu_B": 0, "new_bonds_angstrom": {"Hf49–O146": 2.7, "O133–Si171": 1.96, "Si161–O191": 1.69, "Si161–O249": 1.68, "Si163–H268": 1.45, "O267–H269": 0.97}}, {"eV_higher": 2.12, "net_spin_moment_mu_B": 0, "new_bonds_angstrom": {"O133–Si171": 2.03, "Si161–Si163": 2.34, "Si161–O249": 1.69, "O227–H268": 1.04, "O267–H269": 0.96}, "broken_bonds_angstrom": {"Hf44–O149": 3.34, "Si161–O267": 2.58}}, {"eV_higher": 2.19, "net_spin_moment_mu_B": 0, "new_bonds_angstrom": {"O149–H269": 0.97, "Si161–Si163": 2.31, "O249–H268": 0.97}, "broken_bonds_angstrom": {"Hf44–O149": 3.22}}, {"eV_higher": 2.44, "net_spin_moment_mu_B": 0, "new_bonds_angstrom": {"O133–Si171": 2.0, "Si161–Si163": 2.32, "Si161–O249": 1.64, "O240–H269": 1.01, "O267–H268": 0.98}, "broken_bonds_angstrom": {"Hf44–O149": 3.49, "Si161–O267": 2.8}}, {"eV_higher": 2.68, "net_spin_moment_mu_B": 0, "new_bonds_angstrom": {"O133–Si171": 1.98, "O149–H268": 0.97, "Si161–Si163": 2.33, "Si161–O249": 1.82, "O227–H269": 0.97}, "broken_bonds_angstrom": {"Hf41–O227": 3.26, "Hf44–O149": 3.13}}, {"eV_higher": 2.97, "net_spin_moment_mu_B": 0, "new_bonds_angstrom": {"Hf49–O146": 2.52, "O133–Si171": 2.0, "O149–H268": 0.96, "Si161–O191": 1.69, "Si161–O249": 1.66, "Si163–O196": 1.79, "O227–H269": 0.97}, "broken_bonds_angstrom": {"Hf41–O227": 4.13}}]}, "charge 0": {"HSE06": [{"eV_higher": 0.13, "net_spin_moment_mu_B": 0, "new_bonds_angstrom": {"Si161–H269": 1.47, "Si163–H268": 1.46}}], "r²SCAN": [{"eV_higher": 0.14, "net_spin_moment_mu_B": 0, "new_bonds_angstrom": {"Si161–H269": 1.47, "Si163–H268": 1.46}}, {"eV_higher": 0.35, "net_spin_moment_mu_B": 0, "new_bonds_angstrom": {"Si152–H269": 1.54, "Si161–O191": 1.66, "Si163–H268": 1.45}}, {"eV_higher": 0.51, "net_spin_moment_mu_B": 0, "new_bonds_angstrom": {"Hf45–O146": 2.43, "Hf46–O94": 2.83, "Hf49–O146": 2.66, "O133–Si171": 1.9, "O146–Si157": 1.97, "Si161–O249": 1.69, "Si161–H269": 1.47, "Si163–H268": 1.45}, "broken_bonds_angstrom": {"O146–Si161": 3.25}}]}}, "run_times": ["r²SCAN relaxation in our DFT code, 69 runs (266 to 268 atoms): 128 to 1,798 s each on 16 vCPUs (AMD EPYC, AMD EPYC 9755, Intel Xeon, Intel Xeon 6975P-C, Intel Xeon Platinum 8259CL).", "search of the defect's forms with the learned potential PET-MAD, 6 runs (266 to 268 atoms): 220 to 917 s each on 16 vCPUs (AMD EPYC, Intel Xeon).", "r²SCAN single point with a search for lower states in our DFT code, 13 runs (266 to 268 atoms): 174 to 902 s each on 32 vCPUs (AMD EPYC, Intel Xeon).", "r²SCAN rough single points on the proposed forms in our DFT code, 12 runs (266 to 268 atoms): 59 to 399 s each on 16 vCPUs (AMD EPYC, AMD EPYC 9R45, Intel Xeon, Intel Xeon 6975P-C).", "relaxations with a learned potential, and not DFT, 17 runs (266 to 268 atoms): 4 to 27 s each on one shared H100.", "HSE06 relaxation in our DFT code, 8 runs (266 to 268 atoms): 398 to 4,606 s each on 32 vCPUs (AMD EPYC, Intel Xeon).", "HSE06 single point with a search for lower states in our DFT code, 2 runs (267 to 268 atoms): 55 to 61 s each on one H200.", "HSE06 single point with a search for lower states in our DFT code, 7 runs (266 to 268 atoms): 1,431 to 3,874 s each on 32 vCPUs (AMD EPYC, Intel Xeon).", "r²SCAN relaxation in our DFT code, 3 runs (267 to 268 atoms): 11 to 17 s each on one H100.", "r²SCAN single point with a search for lower states in our DFT code (268 atoms): 19 s on one H100.", "HSE06 relaxation in our DFT code, 2 runs (268 atoms): 22 to 23 s each on one H100.", "HSE06 single point with a search for lower states in our DFT code, 3 runs (268 atoms): 65 to 69 s each on one H100.", "HISS single point with a search for lower states in our DFT code, 7 runs (266 to 268 atoms): 71 to 86 s each on one H100.", "HISS single point with a search for lower states in our DFT code (267 atoms): 89 s on one H200.", "TASK single point with a search for lower states in our DFT code (266 atoms): 483 s on 32 vCPUs (AMD EPYC 9755).", "TASK single point with a search for lower states in our DFT code (267 atoms): 20 s on one H200.", "TASK single point with a search for lower states in our DFT code, 6 runs (266 to 268 atoms): 19 to 21 s each on one H100.", "r²SCAN displacements of hydrogen in our DFT code (268 atoms): 2,539 s on 16 vCPUs (AMD EPYC 9755).", "HSE06 relaxation in our DFT code, 2 runs (268 atoms): 20 to 45 s each on one H200."]}